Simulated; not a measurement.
{"formula": "CuAlCOCl4", "space_group": "P-1", "property": "orbital make-up of the electronic states", "method": {"name": "r²SCAN+rVV10, with Löwdin's projections of the states", "program": "our DFT code", "known_error": "In our tests on 61 crystals, our DFT code and VASP agreed within 0.05 eV on a centre and 1 point on a share nine times in ten, but another choice of orbitals often changes a share by 10 to 60% of itself, and typically moves a centre by 0.1 eV, or by 0.3 for an early metal's d and 0.7 for a metal's p."}, "notes": ["Our DFT code projects the states on free atoms' orbitals, made orthogonal by Löwdin's method, and our own script averages over energy, so counts and shares are approximate.", "A shell's centre is the mean energy of the middle 80% of its filled states, over all its element's atoms, and its marks are the means around their 10% and 90% points. Its count includes its share of the bonds, so a formally empty shell has one too.", "What a shell has below the lowest energy that is counted, as in the 2s bands of N, O and F, is left out, so its count can be short.", "Energies are from the valence-band top, and states are counted down to −12 eV. A shell may have gaps between its marks, so its centre is a mean and needn't be a level. Weight in a distant band can pull a mark far out, and the centre too.", "The shares of the highest filled and the lowest empty state are means over any states that are degenerate with them. Those within 0.3 eV can differ, since a flatter band nearby can outweigh that state.", "The rest of the states lies in shells that aren't named, such as most elements' outer s, or in no orbital, as between the atoms. Most metals' empty p shells aren't projected on, so their neighbours' counts and shares take in part of that weight.", "The remaining notes are on the crystal's structure and ground state.", "r²SCAN binds monovalent Cu in halides too weakly against divalent Cu and the metal, by 0.3 to 0.5 eV for each Cu atom in our tests against measurement. So it makes the real CuCl, CuBr and CuI unstable, and halides with less Cu too stable.", "r²SCAN+rVV10 puts Cu's and Ag's filled d levels too high, so such a compound's gap is typically 1 to 2 eV too narrow, and can close."], "caution": "The crystal's structure or ground state is in some doubt; see the notes after the results.", "structure": {"cell": {"a": 6.889, "b": 6.664, "c": 8.443, "alpha": 69.93, "beta": 84.7, "gamma": 86.1}, "sites": [["Cu", "2i", 0.2421, 0.0266, 0.2256], ["Al", "2i", 0.2497, 0.214, 0.7612], ["C", "2i", 0.2639, 0.294, 0.2265], ["O", "2i", 0.2859, 0.4562, 0.2359], ["Cl", "2i", 0.0195, 0.1814, 0.6139], ["Cl", "2i", 0.211, 0.4964, 0.8212], ["Cl", "2i", 0.2569, 0.9266, 0.9846], ["Cl", "2i", 0.4824, 0.7912, 0.3926]], "relaxed_in": "r²SCAN+rVV10", "starting_structure": "a calculated one from the Materials Cloud three-dimensional crystals database, as copied in the data set Massive Atomic Diversity"}, "values": {"filled_shells": {"Cu 3d": {"electrons_per_atom": 9.7, "centre_eV": -0.83, "lower_mark_eV": -3.3, "upper_mark_eV": -0.1}, "Al 3p": {"electrons_per_atom": 0.8, "centre_eV": -3.78, "lower_mark_eV": -4.6, "upper_mark_eV": -2.0}, "C 2p": {"electrons_per_atom": 2.1, "centre_eV": -5.88, "lower_mark_eV": -6.6, "upper_mark_eV": -3.4}, "O 2p": {"electrons_per_atom": 4.3, "centre_eV": -6.28, "lower_mark_eV": -8.8, "upper_mark_eV": -4.5}, "Cl 3p": {"electrons_per_atom": 5.5, "centre_eV": -2.85, "lower_mark_eV": -4.7, "upper_mark_eV": -1.3}}, "shares_within_0.3_eV_of_the_valence_band_top_percent": {"Cu 3d": 71, "Cl 3p": 17, "C 2p": 3, "O 2p": 1, "the rest": 8}, "shares_within_0.3_eV_of_the_conduction_band_bottom_percent": {"C 2p": 58, "O 2p": 23, "Cu 3d": 5, "Cl 3p": 2, "Al 3p": 1, "the rest": 10}, "shares_of_the_highest_filled_state_percent": {"Cu 3d": 68, "Cl 3p": 17, "C 2p": 3, "O 2p": 1, "the rest": 11}, "shares_of_the_lowest_empty_state_percent": {"C 2p": 57, "O 2p": 23, "Cu 3d": 5, "Cl 3p": 2, "Al 3p": 1, "the rest": 12}}, "ground_state": {"method": "r²SCAN+rVV10", "program": "our DFT code", "energy_above_hull_meV_per_atom": 134, "magnetic_order": "none"}, "notes_on_the_results": {"notes": ["The remaining notes are on the crystal's structure and ground state.", "The crystal's relaxation moved far from the starting structure."]}, "run_times": {"this_property": ["Our DFT code, r²SCAN+rVV10 single point with density of states (16 atoms, 4×4×4 k-mesh, 504-point k-mesh for the density of states): 50 s on 16 vCPUs (AMD EPYC)."]}}